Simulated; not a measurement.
{"formula": "SiC", "space_group": "P6_3mc", "property": "large polarons", "method": {"name": "r²SCAN, by Fröhlich's model and Feynman's solution of it, from the band masses, the Born charges and the vibrations at Γ", "program": "our DFT code", "known_error": "In our tests on six simple semiconductors and halides, the electrons' coupling lay within 20% of the value that follows from measurements in five (listed by Devreese, arXiv:cond-mat/0004497) and was half of it in CuCl (whose measured phonon we took from memory), and holes, edges of d or f bands and compounds of Pb, Bi or Po weren't tested."}, "notes": ["Masses are in electron masses, at the polar phonons' energy from each band edge, and α is the Fröhlich coupling. The model leaves out short-range forces, which can trap a carrier whatever its α.", "The remaining notes are on the crystal's structure and ground state.", "The gap in r²SCAN is typically 20 to 30% too narrow, by our tests."], "caution": "The crystal's structure or ground state is in some doubt; see the notes after the results.", "structure": {"cell": {"a": 3.075, "c": 5.048}, "sites": [["Si", "2b", "1/3", "2/3", 0], ["C", "2b", "1/3", "2/3", 0.3758]], "relaxed_in": "r²SCAN", "starting_structure": "a measured one from the Crystallography Open Database"}, "values": {"electron_frohlich_coupling": 0.33, "electron_polaron_binding_meV": 40, "electron_polaron_mass_m_e": 0.38, "hole_frohlich_coupling": 0.562, "hole_polaron_binding_meV": 68, "hole_polaron_mass_m_e": 1.3, "mean_longitudinal_polar_phonon_meV": 121}, "ground_state": {"method": "r²SCAN", "program": "our DFT code", "energy_above_hull_meV_per_atom": 0, "magnetic_order": "none"}, "notes_on_the_results": {"notes": ["ε∞ is 6.59 and ε₀ is 10.0, and 1/ε∞ − 1/ε₀, as a mean over directions, is 0.0517. The longitudinal polar modes that screen most lie at about 121 meV.", "Electrons, at K: the conductivity mass is 0.36, and α uses ⟨√m⟩² = 0.36. Summed over the polar modes, α is 0.33, and with a mean phonon of 121 meV the length √(ħ/2mω) is 9.3 Å. The polaron is bound by 40.1 meV, and its mass is 0.38.", "Holes, at Γ: the conductivity mass is 1.2, and α uses ⟨√m⟩² = 1.0, over 2 bands. Summed over the polar modes, α is 0.56, and with a mean phonon of 121 meV the length √(ħ/2mω) is 5.5 Å. That is only a few atomic spacings, so the model's values are rough. The polaron is bound by 68.5 meV, and its mass is 1.3. By direction and band, the masses run from about 0.41 to 1.8 or more, so one mass stands for them only roughly.", "The remaining notes are on the crystal's structure and ground state.", "Another structure of this formula is level with the crystal within the error of its estimate. The estimate rests on a stored DFT result in VASP's r²SCAN, shifted by a fit to the scale of our DFT code's r²SCAN. Only the shift depends on a structure that a learned potential relaxed."]}, "run_times": {"this_property": ["Our DFT code, r²SCAN DFPT Γ-point phonons, permittivity and Born charges with their ground state (4 atoms, 320 k-points, 384-point k-mesh for the field's response in a reduced basis): 41 s on 4 vCPUs (AMD EPYC).", "Our DFT code, r²SCAN single point with band energies, 2 runs (4 atoms, 320 k-points): 2 s (bands at 56 k-points) and 2 s (bands at 42 k-points) on 4 vCPUs (AMD EPYC).", "Together these used 3.0 vCPU-minutes."]}}